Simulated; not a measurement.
{"formula": "SrAg4In8", "space_group": "I4/mmm", "property": "Bader charges", "method": {"name": "r²SCAN, with Bader's analysis of the density", "program": "our DFT code", "known_error": "In our tests on over 100 crystals, our DFT code's and VASP's mean charges of an element differed by 0.01 e in the median, and by about 0.3 e at most, in perchlorates, where our DFT code's match a calculation with all the electrons."}, "notes": ["A Bader charge is not an oxidation state: in a salt it's usually smaller, and in an alloy it also counts how the atoms share the space.", "Our own script averages the atoms' charges, and gives any maximum of the density on a bond between two like atoms of a non-metal or metalloid to those atoms.", "Electrons between the atoms, as in an electride, count as an atom's unless the density has a maximum there."], "structure": {"cell": {"a": 10.077, "c": 5.898}, "sites": [["Sr", "2a", 0, 0, 0], ["Ag", "8f", 0.25, 0.25, 0.25], ["In", "8i", 0.3473, 0, 0], ["In", "8j", 0.2826, 0.5, 0]], "relaxed_in": "r²SCAN", "starting_structure": "a calculated one from the Alexandria database"}, "values": {"mean_charges_e": {"Sr": 1.36, "Ag": -0.35, "In": 0.0}, "mean_basin_volumes_Å3": {"Sr": 20.9, "Ag": 21.1, "In": 24.3}}, "ground_state": {"method": "r²SCAN", "program": "our DFT code", "energy_above_hull_meV_per_atom": 28, "magnetic_order": "none"}, "run_times": {"this_property": ["Our DFT code, r²SCAN single point with Bader charges (13 atoms, 320 k-points): 39 s on 4 vCPUs (AMD EPYC)."]}}